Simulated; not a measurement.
{"formula": "Sc14ZrNb", "space_group": "Amm2", "property": "Bader charges", "method": {"name": "r²SCAN, with Bader's analysis of the density", "program": "our DFT code", "known_error": "In our tests on over 100 crystals, our DFT code's and VASP's mean charges of an element differed by 0.01 e in the median, and by about 0.3 e at most, in perchlorates, where our DFT code's match a calculation with all the electrons."}, "notes": ["Sites are numbered by element in the order of the structure's list, and are given only where an element's atoms differ by 0.05 e or more.", "A Bader charge is not an oxidation state: in a salt it's usually smaller, and in an alloy it also counts how the atoms share the space.", "Our own script averages the atoms' charges, and gives any maximum of the density on a bond between two like atoms of a non-metal or metalloid to those atoms.", "Electrons between the atoms, as in an electride, count as an atom's unless the density has a maximum there.", "The remaining notes are on the crystal's structure and ground state.", "r²SCAN can give a metal moments that are too large, or that the real one lacks, and can choose the wrong order."], "structure": {"cell": {"a": 9.92, "b": 7.819, "c": 9.976}, "sites": [["Sc", "2a", 0, 0, 0], ["Sc", "2a", 0, 0, 0.4489], ["Sc", "4c", 0.228, 0, 0.2234], ["Sc", "4c", 0.2773, 0, 0.6646], ["Sc", "4d", 0, 0.2051, 0.7234], ["Sc", "4e", 0.5, 0.2072, 0.1682], ["Sc", "8f", 0.2678, 0.21, 0.9365], ["Zr", "2b", 0.5, 0, 0.4452], ["Nb", "2b", 0.5, 0, 0.872]], "relaxed_in": "r²SCAN", "starting_structure": "a calculated one from the Alexandria database"}, "values": {"mean_charges_e": {"Sc": 0.47, "Zr": -2.32, "Nb": -3.5}, "charges_of_unlike_sites_e": {"Sc1": -0.67, "Sc2": 0.29, "Sc3": -0.11, "Sc4": 0.81, "Sc5": 0.18, "Sc6": 0.97, "Sc7": 0.82}, "mean_basin_volumes_Å3": {"Sc": 20.7, "Zr": 43.5, "Nb": 47.0}, "electrons_outside_the_atoms_per_formula_unit": 0.78}, "ground_state": {"method": "r²SCAN", "program": "our DFT code", "energy_above_hull_meV_per_atom": 79, "magnetic_order": "antiferromagnetic"}, "notes_on_the_results": {"notes": ["The density has maxima away from the nuclei, whose 0.78 electrons per formula unit belong to no atom."]}, "run_times": {"this_property": ["Our DFT code, r²SCAN single point with Bader charges (32 atoms, 120 k-points, spin-polarised): 7.3 min on 16 vCPUs (AMD EPYC)."]}}